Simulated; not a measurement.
{"material": "amorphous Si₇₀B₃₀ oxynitride with 43% N", "nominal_atomic_percent": {"B": 11.89, "N": 25.95, "O": 34.4, "Si": 27.75}, "how_its_cells_were_made": "The learned potential PET-MAD-S 1.6 cooled 6 melts of about 100 atoms (starting temperature 3900 to 4400 K) at 110 to 120 K/ps, with its pressure corrected to DFT's, to 45% of their starting temperature, and then to 300 K in a few ps. VASP, in r²SCAN+rVV10 without spin, then relaxed each glass's atoms and volume at 0 K. Springs kept the hot anions from pairing. So fast a quench leaves more disorder than a real glass has, and the composition may really crystallise or unmix.", "cell": "Number 5 of 6. One cell's values scatter about the glass's.", "atoms_in_the_cell": {"B": 12, "N": 26, "O": 35, "Si": 28}, "structure": {"method": "A learned potential's quench, last relaxed in r²SCAN+rVV10 by our DFT code.", "cubic_cell_side_angstrom": 10.603, "positions_angstrom": {"B": [[9.33, 3.88, 9.7], [4.71, 6.88, 8.02], [0.91, 6.74, 7.3], [2.2, 0.22, 2.57], [0.61, 4.77, 1.56], [3.29, 2.25, 9.25], [6.45, 10.33, 9.18], [6.57, 5.92, 2.53], [6.88, 7.08, 7.03], [2.43, 6.28, 8.87], [0.27, 1.09, 1.54], [4.71, 3.0, 2.33]], "N": [[2.77, 10.29, 1.36], [1.25, 1.3, 2.55], [5.08, 3.01, 3.71], [9.6, 1.74, 1.59], [1.97, 5.69, 7.62], [6.5, 0.28, 7.82], [8.92, 1.65, 7.05], [3.69, 1.45, 8.09], [4.77, 5.43, 7.76], [9.07, 9.46, 7.68], [10.25, 2.83, 9.41], [3.69, 3.57, 9.62], [3.32, 3.25, 1.94], [8.21, 3.39, 10.46], [2.85, 10.13, 3.66], [0.64, 4.08, 2.84], [2.53, 9.87, 9.25], [0.27, 9.89, 5.4], [1.08, 8.2, 7.57], [7.12, 7.03, 3.09], [7.86, 6.95, 8.14], [5.74, 2.61, 1.26], [5.23, 1.66, 5.72], [3.55, 7.26, 8.77], [1.45, 6.9, 9.8], [0.73, 0.5, 7.84]], "O": [[9.52, 7.83, 10.0], [3.6, 5.99, 5.36], [1.39, 4.29, 0.53], [8.99, 0.73, 9.51], [10.25, 6.32, 6.99], [7.16, 9.21, 9.54], [7.4, 1.48, 3.53], [3.52, 3.62, 6.32], [9.25, 10.24, 3.14], [9.63, 5.31, 9.39], [2.37, 1.72, 10.11], [3.57, 5.7, 0.63], [5.85, 2.93, 8.15], [9.11, 5.5, 4.23], [5.63, 0.37, 10.11], [2.76, 10.15, 6.4], [2.52, 2.5, 4.4], [7.25, 4.88, 1.85], [0.5, 0.29, 0.43], [7.26, 6.67, 5.81], [4.28, 8.08, 1.94], [8.06, 10.29, 5.43], [10.12, 3.43, 5.32], [5.18, 5.65, 2.56], [7.51, 0.49, 1.18], [9.17, 8.02, 4.63], [1.07, 5.6, 4.91], [5.21, 0.0, 2.19], [2.62, 6.35, 2.92], [8.57, 4.32, 7.31], [6.04, 4.78, 10.08], [5.66, 7.65, 7.4], [10.43, 5.87, 1.22], [7.43, 3.2, 5.34], [2.1, 8.0, 4.93]], "Si": [[9.01, 5.76, 7.81], [3.95, 6.48, 2.0], [6.39, 2.27, 4.53], [8.78, 3.12, 6.21], [8.11, 6.81, 4.35], [2.18, 8.29, 8.93], [3.02, 4.15, 0.5], [8.43, 0.84, 2.47], [1.98, 9.6, 5.05], [1.91, 2.84, 2.93], [2.07, 0.19, 10.56], [8.04, 0.13, 7.0], [6.78, 3.92, 0.66], [9.34, 9.6, 4.64], [2.34, 6.5, 4.49], [5.94, 0.89, 1.03], [3.4, 5.16, 6.74], [5.32, 1.55, 7.44], [10.48, 6.55, 10.34], [2.45, 0.29, 7.81], [8.41, 8.4, 8.9], [0.11, 9.58, 7.13], [10.02, 1.47, 8.38], [9.13, 1.95, 10.57], [3.99, 2.71, 5.05], [10.47, 4.67, 4.3], [3.95, 9.59, 2.34], [5.13, 4.2, 8.87]]}}, "density": {"method": "The volume that VASP's r²SCAN+rVV10 gave after the learned potential's quench.", "known_error": "It was 4% from the measured density (root mean square) in 45 oxide glasses and dense films.", "g_per_cm3": 2.56}, "thermal_conductivity": {"method": "Calculated by the harmonic theory of Allen and Feldman, in r²SCAN+rVV10 without spin, by our plane-wave PAW DFT code. That relaxed the cell's atoms again at its volume, to 0.003 eV/Å, and found its force constants by perturbation theory, at 500 eV and Γ. They were interpolated to 4×4×4 wavevectors, with the long-ranged forces of the Born charges. A mode's diffusivity sums its couplings to the others by the heat flux, and we gave that sum's delta function a Gaussian's standard deviation of 1.9 meV, which is four spacings of the lower half of the modes. The modes have Bose–Einstein statistics, and the structure is frozen at every temperature. Anharmonicity, the long free paths of sound waves, any electrons' heat and a film's interfaces are left out.", "known_error": "It usually reads low, and it failed its check on films. For about 55 bulk oxide glasses at room temperature, it gave a median 0.8 of the measured value, and 0.65 to 1.1 for eight in ten. About a quarter of those were measured as diffusivities, which we multiplied by our own heat capacities. For 19 oxide and nitride films the median was 0.8 too, but that range was 0.5 to 1.6, and it predicted the changes between one laboratory's films no better than assuming none. In–Zn and In–Ga–Zn oxides read 0.45 to 0.75, and no oxide of Hf or Zr could be checked. Other temperatures are nearly unchecked, and the cold values can be much lower still, as Si₃N₄'s was at 100 K.", "at_300_k_w_per_m_k": 1.03, "along_x_y_and_z_at_300_k_w_per_m_k": [0.995, 1.06, 1.02], "by_temperature_w_per_m_k": {"100 K": 0.414, "150 K": 0.633, "200 K": 0.799, "250 K": 0.927, "300 K": 1.03, "400 K": 1.17, "500 K": 1.26, "600 K": 1.31}}, "dielectric_response": {"method": "Perturbation theory in r²SCAN+rVV10 by our DFT code, on a shifted 2×2×2 mesh, with the ions' part from the harmonic modes at Γ. One soft mode can dominate that part in a cell.", "known_error": "These weren't themselves checked against measurements. In 356 oxide cells both constants were a median 2% above those of a method in VASP, whose static constant erred by about 25% against measured oxides. That one was 1.6 to 1.8 times too high for five of nine films with much La or Zr, and only 0.4 to 0.6 of the four highest measured constants, those of Nb₂O₅, SrTa₂O₆, LaLuO₃ and a bismuth borate.", "electronic_dielectric_constant": 2.91, "static_dielectric_constant": 5.57, "mean_born_charges_e": {"B": 2.08, "N": -2.07, "O": -1.8, "Si": 3.27}}, "run_times": ["r²SCAN+rVV10 relaxation, perturbation theory with a field and Allen–Feldman sums in our DFT code (101 atoms): 356 s on 16 vCPUs (AMD EPYC)."]}